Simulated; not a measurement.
{"formula": "WSe2", "space_group": "P6_3/mmc", "property": "point defect", "of": {"defect": "interstitial Si"}, "method": {"name": "HSE06 supercell at one k-point, with the atoms relaxed from where r²SCAN+rVV10 left them after a search in PBEsol, and corrected for its size, with r²SCAN+rVV10's changes of energy in a larger supercell of 114 atoms", "program": "VASP 6.6.1, with our DFT code for the band gap and the permittivities, and pydefect 0.10.1 for the correction", "known_error": "This sort of defect wasn't checked systematically, but donors' levels deeper than 0.1 eV were 0.3 eV from measured ones on average, and anion vacancies' 0.5 eV; those tests had no larger supercell and no relaxation in the hybrid. This method failed a later check on impurities of many sorts, though it would have passed without the cases in Ge. It missed 11 of 52 measured levels, and we allowed at most a fifth. With each missed one put at a band edge, it was off by 17% of the gap on average, and a guess of mid-gap by 24%. That leaves out 54 more, which it hadn't settled or hadn't been run for. Of the 33 in hosts other than Ge it missed 2, and was off by 9%, against that guess's 24%."}, "notes": ["Charges from +4 to −2 were calculated, in a supercell of 54 atoms whose images lie 9.9 Å apart. There, at one mean-value k-point, away from Γ, VASP relaxed 34 defect structures with PBEsol, and then, with r²SCAN+rVV10, the best at each charge that the defect held. A relaxation stops, often at its first step in the second functional, once it is predicted to gain under 4 meV more in the first or 8 meV in the second, and that gain is counted. One that runs out of steps may have up to 50 meV left. The size correction (after Kumagai and Oba) uses a static permittivity of 6.4 to 14.6 by axis.", "VASP then relaxed the perfect cell and six of the defect's structures in HSE06, on the same lattice but without dispersion forces. The perfect cell's atoms moved by up to 0.02 Å, which gained 0.13 eV, and the defect's structures were given the same moves beforehand. The valence-band top is the perfect cell's highest level, moved by r²SCAN's step from its k-point to the true top. The gap of 1.52 eV is HSE06's by our DFT code on r²SCAN's structure, plus the 0.02 eV by which relaxing widened it at the cell's k-point. These values leave out spin–orbit coupling, which narrows the ground state's gap by 0.08 eV.", "Each charge's spin was chosen at a k-point that splits degenerate levels, and in PBEsol unless another came close there, so a higher one may be the true one. Only its likeliest places were calculated, so a lower one may have been missed. Only the nearest neighbours are listed, so longer bonds may be left out.", "The remaining notes are on the crystal's structure and ground state.", "The gap in r²SCAN+rVV10 is typically 20 to 30% too narrow, by our tests."], "caution": "Some of these results are doubtful; see the notes after them.", "values": {"host_band_gap_eV": 1.52, "stable_charges": [2, 0, -2], "further_charges_may_be_stable": true, "transition_levels": [{"charges": "+2/0", "above_valence_band_eV": 0.7, "below_conduction_band_eV": 0.82}, {"charges": "0/-2", "above_valence_band_eV": 0.89, "below_conduction_band_eV": 0.63}]}, "structure": {"cell": {"a": 3.3, "c": 13.149}, "sites": [["W", "2c", "1/3", "2/3", 0.25], ["Se", "4f", "1/3", "2/3", 0.6233]], "relaxed_in": "r²SCAN+rVV10", "starting_structure": "a measured one from the Crystallography Open Database"}, "ground_state": {"method": "r²SCAN+rVV10", "program": "our DFT code", "energy_above_hull_meV_per_atom": 0, "magnetic_order": "none"}, "notes_on_the_results": {"notes": ["With r²SCAN+rVV10, VASP also relaxed the states that are stable or nearly so in a larger supercell, of 114 atoms whose images lie 14.4 Å apart, and corrected them likewise. That changed their energies by +0.12 eV at +2, −0.02 eV at +1, +0.01 eV at 0, −0.03 eV at −1 and +0.03 eV at −2. HSE06 wasn't run in that cell, and its energies at those charges are given the same changes.", "As the Fermi level rises through the gap, the defect's charge goes from +2 to 0, then −2. (+2/0) lies 0.70 eV above the valence-band top and 0.82 eV below the conduction-band bottom. It takes more than one electron at once (negative U), and there the charge +1 lies 0.19 eV higher. (0/−2) lies 0.89 eV above the valence-band top and 0.63 eV below the conduction-band bottom. It takes more than one electron at once, but there the charge −1 lies 0.01 eV higher, so near that a negative U isn't shown.", "Counting from the valence-band top, the study from r²SCAN+rVV10's energies, in HSE06's gap of 1.50 eV on r²SCAN's structure, has (+2/0) at 0.74 eV; (0/−1) at 0.77 eV; (−1/−2) at 0.86 eV.", "At a charge of +2, it has 6 Se at 2.57 Å. At a charge of 0, it has 1 Se at 2.09 Å and 2 W at 2.34 Å, and one Se atom has moved 1.2 Å away from it. At a charge of −2, it has 1 Se at 2.09 Å and 3 W at 2.41 Å, and one Se atom has moved 1.3 Å away from it.", "The defect's own relaxation in HSE06 gained 0.02 eV at +4, 0.00 eV at +2, 0.00 eV at +1, 0.01 eV at 0, 0.02 eV at −1 and 0.02 eV at −2.", "The following capture's numbers are only for information, and aren't settled, since one of its two states isn't counted as stable. At a charge of −2 the defect can capture a hole from the valence-band top, which frees 0.88 eV. The atoms then move, by 2.9 amu^½ Å in mass-weighted distance, and give 0.09 eV to phonons, so the emission peaks at 0.79 eV. By the forces that set off that motion, the phonons' mean energy is 21 meV, and so the Huang–Rhys factor is 4.3. That makes the band 0.10 eV wide at half its height in the cold, and 0.16 eV at 300 K. The two states' parabolas cross 1.8 eV up, which is the classical barrier to capture without light. Any error in HSE06's gap passes into these energies. This capture is at the level (−1/−2), 0.88 eV above the valence-band top and 0.64 eV below the conduction-band bottom. That isn't among the levels above, since the state at a charge of −1 misses being stable by 0.01 eV where it comes nearest. In that state, with one unpaired electron and 71% of the atoms' spin on one Se and two W, it has 1 Se at 2.09 Å and 3 W at 2.38 to 2.44 Å, and one Se atom has moved 1.4 Å away from it.", "At a charge of 0 at least one starting structure didn't settle, or rearranged the whole cell, and is left out.", "The functionals r²SCAN+rVV10 and HSE06 agree that this defect can turn positive (a donor level) or negative (an acceptor level), but not on its charges: in r²SCAN+rVV10 it is stable at a charge of +2, 0, −1 and −2; in HSE06 at +2, 0 and −2. A level counts here however deep it is, and needn't dope the crystal. Further charges may be stable in each. The one level that can be compared is (+2/0): r²SCAN+rVV10 and HSE06 put it 49% and 46% of the way up their gaps, and differ by 3% of the gap. These results aren't independent: the hybrid starts from r²SCAN+rVV10's structures and spins and tries no other charge, and r²SCAN+rVV10 takes HSE06's band edges. The defect wasn't calculated in DD-RSH-CAM.", "Across a series of dopants between the atoms in this crystal, r²SCAN+rVV10, HSE06 and DD-RSH-CAM mostly agree on the trend of the levels that all three give as values. Among 8 dopants, 18 pairs of those levels have the same charges and lie at least 5% of the gap apart in some functional, and all three put 17 of these pairs in the same order. That leaves out any level that one of them doesn't settle, on which they may agree less. On whether a dopant can turn positive, negative, both or neither anywhere in the gap, they agree for 10 of the 11 whose stable charges all three give."]}, "run_times": {"this_property": ["Our DFT code, r²SCAN single point, 2 runs (6 atoms): 4 s (363 k-points) and 6 s (98 k-points) on 4 vCPUs.", "Our DFT code, r²SCAN single point with band energies, 3 runs (6 atoms): from 4 s (98 k-points, bands at 27 k-points) to 15 s (243 k-points, bands at 4 k-points) on 4 vCPUs, summing to 28 s.", "Our DFT code, HSE06 single point with band energies (6 atoms, 128 k-points, bands at 3 k-points): 21 s on 16 vCPUs (AMD EPYC).", "Our DFT code, r²SCAN DFPT Γ-point phonons, permittivity and Born charges with their ground state (6 atoms, 128 k-points, further k-points of its own for the field's response): 44 s on 4 vCPUs (AMD EPYC 9R45).", "pydefect, finite-size charge corrections, 42 runs: 1 to 3 s each on 4 vCPUs (AMD EPYC), summing to 1.7 min.", "Its runs, timed or not, include those on the perfect crystal, and the semilocal search for the defect's structures."]}}